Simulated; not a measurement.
{"formula": "CuZnPtO4", "space_group": "Imma", "property": "relaxed structure and formation energy", "method": {"name": "r²SCAN", "program": "our DFT code", "known_error": "On oxides and halides in our tests, it missed measured formation enthalpies by 0.07 eV per atom and volumes by 1% on average. Its competing phases and elements may have used one too. Put on one zero, their energies agreed within 0.13 meV per atom in nine of ten, but about one magnetic run in fifty ended in another state."}, "notes": ["A learned potential took the relaxation's first steps, and DFT finished it. No distortion of lower symmetry was looked for, except any that an order of spins or orbitals brings, so the crystal may be unstable against one.", "The values with spin–orbit coupling rest on a further run, with no atom moved and the spins started along c. All the others leave it out. In our tests on six compounds, our DFT code and VASP differed by 0.01 eV per atom on average in the coupling's effect on the formation energy.", "The hull is built from a list of measured and predicted phases of these elements, in the same method. Most of those were relaxed by a learned potential and then loosely by DFT, which in a few left the potential's cell as it was.", "In our tests the cohesive energies of 22 transition metals missed by 0.4 eV per atom on average, and a compound carries its elements' errors in proportion.", "A label such as O1 counts that element's sites, in the structure's order.", "The formation energy is relative to fcc Cu, hcp Zn, fcc Pt and O₂ molecules.", "Our list of phases has no other structure of this formula, so none was compared.", "r²SCAN binds monovalent Cu in oxides too weakly against divalent Cu and the metal, by about 0.1 eV for each Cu atom in our test against measurement. So it makes Cu₂O unstable against CuO and Cu, though the real one is stable.", "Its gap is called direct or indirect in the zone of the magnetic cell, which is twice as large as the crystal's primitive cell and folds its bands.", "r²SCAN can choose the wrong magnetic order, or give one to a crystal that really has none."], "caution": "Some of these results are doubtful; see the notes after them.", "values": {"formation_energy_eV_per_atom": -0.969, "energy_above_hull_meV_per_atom": 2, "cohesive_energy_eV_per_atom": 4.17, "band_gap_eV": 1.3, "gap_is_direct": false, "least_direct_gap_eV": 1.47, "density_g_per_cm3": 8.29, "volume_Å3_per_atom": 11.1, "magnetic_order": "antiferromagnetic", "kind_of_order_is_decided_in_this_method": true, "net_moment_μB_per_formula_unit": 0.0, "formation_energy_with_spin_orbit_eV_per_atom": -0.982, "band_gap_with_spin_orbit_eV": 1.36, "dimensions_of_bonding": 3, "is_polar": false, "nearest_neighbours_Å": {"Cu–O": 1.97, "Zn–O": 1.99, "Pt–O": 2.02}, "neighbours": {"Cu": "6 O (4 at 1.97 and 2 at 2.42 Å) [CuO₆ octahedron, uneven bonds, angles 81 to 99°]", "Zn": "4 O at 1.99 Å [ZnO₄ tetrahedron, angles 100 to 117°]", "Pt": "6 O at 2.02 Å [PtO₆ octahedron, angles 82 to 98°]", "O1": "2 Cu at 1.97 Å, 1 Zn at 1.99 Å and 1 Pt at 2.02 Å", "O2": "1 Zn at 1.99 Å, 2 Pt at 2.02 Å and 1 Cu at 2.42 Å"}, "shortest_distances_of_other_pairs_Å": {"Cu–Cu": 2.85, "Pt–Pt": 3.03, "Cu–Pt": 3.07, "Zn–Zn": 3.27, "Zn–Pt": 3.41, "Cu–Zn": 3.44}, "lowest_mixture_of_other_formulas": [{"formula": "Zn2PtO4", "space_group": "P4_322", "share_of_atoms": 0.5, "formation_energy_eV_per_atom": -1.233, "structure_is_by_analogy": true}, {"formula": "CuO", "space_group": "C2/c", "share_of_atoms": 0.286, "formation_energy_eV_per_atom": -0.771, "structure_is_from": "the Materials Project"}, {"formula": "PtO2", "space_group": "Pnnm", "share_of_atoms": 0.214, "formation_energy_eV_per_atom": -0.625, "structure_is_from": "the Materials Project"}], "energy_above_that_mixture_meV_per_atom": 2}, "structure": {"cell": {"a": 5.692, "b": 6.057, "c": 9.016}, "sites": [["Cu", "4c", 0.25, 0.25, 0.25], ["Zn", "4e", 0, 0.25, 0.6607], ["Pt", "4a", 0, 0, 0], ["O", "8h", 0, 0.0294, 0.2235], ["O", "8i", 0.2333, 0.25, 0.9818]], "relaxed_in": "r²SCAN", "before_relaxation": {"source": "a calculated one from the Alexandria database", "space_group": "Imma", "cell": {"a": 5.742, "b": 6.14, "c": 9.207}, "sites": [["Cu", "4c", 0.25, 0.25, 0.25], ["Zn", "4e", 0, 0.25, 0.6619], ["Pt", "4a", 0, 0, 0], ["O", "8h", 0, 0.0295, 0.2212], ["O", "8i", 0.2342, 0.25, 0.9824]]}}, "notes_on_the_results": {"notes": ["Through its 6 O, Cu shares edges with 2 Cu and 4 Pt, and corners with 6 Zn. Through its 4 O, Zn shares corners with 6 Cu and 6 Pt. Through its 6 O, Pt shares edges with 4 Cu and 2 Pt, and corners with 6 Zn.", "Without a U, the gap in r²SCAN of a compound with moments on an open d shell can be several times too narrow."]}, "run_times": {"relaxation_and_ground_state": ["The learned potential PET-MAD, first guess at the structure, which DFT may not use (14 atoms): 13 s on 4 vCPUs (AMD EPYC).", "Our DFT code, r²SCAN single point, 5 runs (14 atoms): from 10 s (5×5×5 k-mesh, light settings) to 19 s (5×5×5 k-mesh, spin-polarised, light settings) on 4 vCPUs (AMD EPYC), summing to 75 s.", "Our DFT code, r²SCAN single point, 11 runs (spin-polarised): from 9 s (14 atoms, 245 k-points) to 44 s (28 atoms, 128 k-points) on 16 vCPUs (AMD EPYC), summing to 4.0 min.", "Our DFT code, r²SCAN relaxation, 2 runs (spin-polarised): 14 s (14 atoms, 5×5×5 k-mesh, 6 steps) and 19 s (28 atoms, 30 k-points, 5 steps) on 16 vCPUs (AMD EPYC).", "Our DFT code, r²SCAN single point with band energies, 4 runs (28 atoms, spin-polarised): from 15 s (24 k-points, bands at 12 k-points) to 60 s (128 k-points, bands at 77 k-points) on 16 vCPUs (AMD EPYC), summing to 2.7 min.", "Our DFT code, r²SCAN+SOC single point with band energies (28 atoms, 24 k-points, bands at 12 k-points): 2.5 min on 16 vCPUs (AMD EPYC).", "Together these used 2.7 vCPU-hours."]}}